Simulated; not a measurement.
{"formula": "RuIr2", "space_group": "P-3m1", "property": "Mössbauer parameters", "of": {"nucleus": "99Ru"}, "method": {"name": "r²SCAN", "program": "dft", "known_error": "In our tests its isomer shifts missed 11 measured ones by 0.06 mm/s on average, of a range of 1.9."}, "notes": ["The parameters are for atoms at rest. Velocities are for the γ ray of 89.4 keV. The coupling is eQVzz, for the excited level's tabulated quadrupole moment Q of +231 mb (Stone, IAEA, INDC(NDS)-0833, 2021).", "The isomer shift is against Ru metal, from the density at the nucleus by a straight line that is fitted to the measured shifts of 11 sites. Four of those are complex ions, which we calculated in salts of our own choice. We haven't compared this nucleus's calculated couplings with measured ones.", "Spin–orbit coupling is left out, which can move the gradients at and beside Ir. In our tests it moved some heavy elements' by next to nothing, and Bi's in Bi₂Se₃ by over half."], "structure": {"cell": {"a": 2.701, "c": 6.635}, "sites": [["Ru", "1a", 0, 0, 0], ["Ir", "2d", "1/3", "2/3", 0.328]], "relaxed_in": "r²SCAN", "starting_structure": "a calculated one from the Alexandria database"}, "values": {"sites": {"Ru": {"isomer_shift_mm_per_s": -0.09, "quadrupole_coupling_mm_per_s": -0.02, "Vzz_1e21_V_per_m2": -0.22, "asymmetry": 0, "Vzz_axis": "along c"}}}, "ground_state": {"method": "r²SCAN", "program": "dft", "energy_above_hull_meV_per_atom": 23, "magnetic_order": "none"}, "notes_on_the_results": {"notes": ["By Löwdin's projections, Ru's d orbitals hold 7.18 electrons, and dxy + dx²−y² − (dxz + dyz)/2 − dz² is +0.06, with z along the axis of Vzz. These counts move charge from anions to cations, so they compare only between sites with like neighbours, and to about 0.03 electron. A positive imbalance makes Vzz more positive, but uneven p orbitals, which aren't counted, often outweigh it."]}, "run_times": {"this_property": ["r²SCAN single point with electric field gradients (3 atoms, 24,696 k-points): 7 s on 16 vCPUs (AMD EPYC).", "r²SCAN single point with electric field gradients (3 atoms, 9,000 k-points): 28 s on 4 vCPUs (Intel Xeon).", "r²SCAN single point (3 atoms, 4,608 k-points): 14 s on 4 vCPUs (AMD EPYC).", "Together these used 4.7 vCPU-minutes."]}}